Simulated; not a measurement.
{"formula": "ScTaO4", "space_group": "Pnc2", "property": "point defect", "of": {"defect": "interstitial H"}, "method": {"name": "r²SCAN supercell at one k-point, searched from several starting structures in PBEsol, corrected for its size, and set against HSE06's band edges", "program": "VASP 6.6.1, with our DFT code for the band edges and the permittivity, and pydefect 0.10.1 for the correction", "known_error": "Hydrogen's levels were 0.07 eV from measured ones on average in eight semiconductors, though in wide gaps it came out deep where a shallow state is also seen; formation energies were 0.5 eV off for Schottky and Frenkel pairs, nearly all in halides, and a like calculation of neutral oxygen vacancies was 0.8 eV off."}, "notes": ["Charges from +1 to −1 were calculated, in a supercell of 96 atoms whose images lie 11.1 Å apart. There, at one mean-value k-point, away from Γ, VASP relaxed twelve defect structures with PBEsol, and then, with r²SCAN, the best at each charge that the defect held. A relaxation stops, often at its first step in the second functional, once it is predicted to gain under 4 meV more in the first or 8 meV in the second, and that gain is counted. One that runs out of steps may have up to 50 meV left. The size correction (after Kumagai and Oba) uses a static permittivity of 21 to 27 by axis.", "Only its likeliest places were calculated, so a lower one may have been missed. Only the nearest neighbours are listed, so longer bonds may be left out. In such a compound of Ta, HSE06's gap may be too wide as well as too narrow, and the levels' depths err with it. The edges' error also passes into the formation energies of charged states, and of those with a shallow or localised carrier.", "The remaining notes are on the crystal's structure and ground state.", "In a wide-gap oxide of Ti, V, Nb, Ta, Mo or W, the gap in r²SCAN is typically 0 to 15% below the measured edge of absorption, by our tests."], "caution": "Some of these results are doubtful; see the notes after them.", "structure": {"cell": {"a": 5.141, "b": 4.781, "c": 5.686}, "sites": [["Sc", "2a", 0, 0, 0], ["Ta", "2b", 0.5, 0, 0.354], ["O", "4c", 0.1862, 0.212, 0.2857], ["O", "4c", 0.342, 0.738, 0.5638]], "relaxed_in": "r²SCAN", "starting_structure": "a calculated one from the Alexandria database"}, "values": {"host_band_gap_eV": 5.24, "stable_charges": [1, -1], "further_charges_may_be_stable": true, "transition_levels": [{"charges": "+1/-1", "above_valence_band_eV": 4.59, "below_conduction_band_eV": 0.65}], "formation_energy_with_fermi_level_at_valence_band_top_eV": {"+1": -2.34, "-1": 6.85}, "formation_energy_with_fermi_level_in_mid_gap_eV": 0.28, "growth_for_these_energies": {"favours_the_defect": "most", "chemical_potentials_from_elements_at_0_K_eV": {"H": -0.71}, "in_equilibrium_with": ["H₂ gas at 1000 K and 1 bar"]}}, "ground_state": {"method": "r²SCAN", "program": "our DFT code", "energy_above_hull_meV_per_atom": 17, "magnetic_order": "none"}, "notes_on_the_results": {"notes": ["Aligned by the mean electrostatic potential, HSE06's valence-band top lies 0.71 eV below r²SCAN's, and its conduction-band bottom 0.39 eV above r²SCAN's, whose gap is 4.14 eV with the supercell's settings. These values leave out spin–orbit coupling, which narrows the ground state's gap by 0.02 eV. Unless it is said below, a deep level stays put while those edges move, so its depth changes by that edge's shift.", "The level (+1/−1) takes more than one electron at once, but there the charge 0 lies 0.06 eV higher with its electron self-trapped (and its self-interaction taken out), so near that a negative U isn't shown.", "At a charge of +1, it has 1 O at 1.01 Å. At a charge of −1, it has 2 Ta at 1.86 to 1.98 Å and 3 O at 2.02 to 2.11 Å.", "The following capture's numbers are only for information, and aren't settled, since one of its two states is never stable. At a charge of 0 the defect can capture a hole from the valence-band top, which frees 4.65 eV. The atoms then move, by 1.5 amu^½ Å in mass-weighted distance, and give 0.74 eV to phonons, so the emission peaks at 3.91 eV. Of that relaxation, 0.30 eV is the correction for the cell's size, mostly for the ions' polarisation beyond it. The motion and its forces are only those within the cell. By the forces that set off that motion, the phonons' mean energy is 92 meV, and so the Huang–Rhys factor is 8.1. That makes the band 0.61 eV wide at half its height in the cold, and 0.63 eV at 300 K. The two states' parabolas cross 5.2 eV up, which is the classical barrier to capture without light. Any error in HSE06's gap passes into these energies. This capture is at the level (+1/0), 4.65 eV above the valence-band top and 0.59 eV below the conduction-band bottom. That isn't among the levels above, since the state at a charge of 0 misses being stable by 0.06 eV where it comes nearest. In that state the electron traps itself. 63% of its orbital is on one Ta. The Ta's 6 bonds to O, of 1.93 to 2.12 Å, lengthen by between 0.01 and 0.10 Å.", "With the Fermi level at the valence-band top, the formation energy is 2.32 eV at a charge of 0. By these runs that charge is never stable.", "H₂ is taken as no richer than at 1000 K and 1 bar, and all else is at 0 K. Steam and hydrogen's other gaseous compounds are counted only as solids at 0 K, so in a crystal that hydrogen reduces easily the true formation energy is higher. With the Fermi level less than 2.34 eV above the valence-band top its energy is below zero, so it would form until it had pushed the Fermi level back.", "The remaining notes are on the crystal's structure and ground state.", "The crystal lies 17 meV per atom above another structure of this formula, one from the Materials Project in space group P2/c."]}, "run_times": {"this_property": ["Our DFT code, r²SCAN single point (12 atoms, 72 k-points): 10 s on 4 vCPUs (AMD EPYC).", "Our DFT code, HSE06 single point with band energies (12 atoms, 36 k-points, bands at 1 k-point): 24 s on 16 vCPUs (AMD EPYC).", "Our DFT code, r²SCAN single point with band energies (12 atoms, 128 k-points, bands at 4 k-points): 13 s on 4 vCPUs (AMD EPYC).", "Our DFT code, r²SCAN DFPT Γ-point phonons, permittivity and Born charges with their ground state (12 atoms, 72 k-points, further k-points of its own for the field's response): 25 s on 16 vCPUs (AMD EPYC).", "pydefect, finite-size charge corrections, 18 runs: 2 to 4 s each on 4 vCPUs, summing to 53 s.", "Its runs, timed or not, include those on the perfect crystal, and any on an element, but not those behind its hull of competing phases."]}}